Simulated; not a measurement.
{"formula": "BaLaCuSi3", "space_group": "Fmmm", "property": "Bader charges", "method": {"name": "r²SCAN, with Bader's analysis of the density", "program": "our DFT code", "known_error": "In our tests on over 100 crystals, our DFT code's and VASP's mean charges of an element differed by 0.01 e in the median, and by about 0.3 e at most, in perchlorates, where our DFT code's match a calculation with all the electrons."}, "notes": ["A Bader charge is not an oxidation state: in a salt it's usually smaller, and in an alloy it also counts how the atoms share the space.", "Our own script averages the atoms' charges, and gives any maximum of the density on a bond between two like atoms of a non-metal or metalloid to those atoms.", "Electrons between the atoms, as in an electride, count as an atom's unless the density has a maximum there."], "structure": {"cell": {"a": 8.297, "b": 9.47, "c": 14.236}, "sites": [["Ba", "8h", 0, 0.2467, 0], ["La", "8f", 0.25, 0.25, 0.25], ["Cu", "8i", 0, 0, 0.3328], ["Si", "8i", 0, 0, 0.1721], ["Si", "16n", 0.2476, 0, 0.4124]], "relaxed_in": "r²SCAN", "starting_structure": "a calculated one from the Open Quantum Materials Database"}, "values": {"mean_charges_e": {"Ba": 1.18, "La": 1.5, "Cu": -0.53, "Si": -0.72}, "mean_basin_volumes_Å3": {"Ba": 25.5, "La": 24.4, "Cu": 18.8, "Si": 23.7}}, "ground_state": {"method": "r²SCAN", "program": "our DFT code", "energy_above_hull_meV_per_atom": 54, "magnetic_order": "none"}, "run_times": {"this_property": ["Our DFT code, r²SCAN single point with Bader charges (12 atoms, 360 k-points): 22 s on 16 vCPUs (Intel Xeon)."]}}